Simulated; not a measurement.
{"formula": "Sr2Pt3Zn", "space_group": "P6_3/mmc", "property": "plasma frequency and Fermi velocity", "method": {"name": "r²SCAN", "program": "The DFT code and BoltzTraP2 26.3.1", "known_error": "In our tests on 28 metals, its plasma frequencies missed the measured ones by 13% in the median and were mostly too high, most of all in the magnets Fe and FeSn, at 1.7 and 2.6 times the measured."}, "notes": ["BoltzTraP2 interpolated the bands from 1122 irreducible k-points. The sums over the Fermi surface are at 300 K, without spin–orbit coupling. The plasma frequency is Drude's, unscreened. All electrons are taken to have one mean free path λ, which isn't calculated. Correlations that make electrons heavier are left out."], "structure": {"cell": {"a": 5.682, "c": 8.574}, "sites": [["Sr", "4f", "1/3", "2/3", 0.0648], ["Pt", "6h", 0.8339, 0.6678, 0.25], ["Zn", "2a", 0, 0, 0]], "relaxed_in": "r²SCAN", "starting_structure": "a calculated one from the Alexandria database"}, "values": {"plasma_frequency_eV": 3.62, "rms_fermi_velocity_1e5_m_per_s": 4.55, "resistivity_times_mean_free_path_1e-16_ohm_m2": 19.5, "lowest_plasma_frequency_eV": 3.55, "highest_plasma_frequency_eV": 3.75, "resistivity_times_mean_free_path_along_best_axis_1e-16_ohm_m2": 17.7, "resistivity_times_mean_free_path_along_worst_axis_1e-16_ohm_m2": 20.6}, "ground_state": {"method": "r²SCAN", "program": "dft", "energy_above_hull_meV_per_atom": 36, "magnetic_order": "none"}, "notes_on_the_results": {"notes": ["The plasma frequency is 3.55 eV in the ab plane and 3.75 along c, with a root mean square of 3.62. On their own k-mesh, these sums have 0.48 states per eV and atom at the Fermi level.", "The resistivity times λ is 20.6 × 10⁻¹⁶ Ω m² in the ab plane and 17.7 along c, with a harmonic mean of 19.5."]}, "run_times": {"this_property": ["r²SCAN single point with band energies (12 atoms, 245 k-points, bands at 40 k-points): 19 s on 4 vCPUs (Intel Xeon).", "r²SCAN single point with band energies, 9 runs (12 atoms, 245 k-points): from 11 s (bands at 180 k-points) to 30 s (bands at 561 k-points) on 16 vCPUs (AMD EPYC), summing to 3.0 min.", "BoltzTraP2, band interpolation and Boltzmann transport, 5 runs (12 atoms): from 6 s (8 bands, 180 irreducible k-points) to 13 s (8 bands, 1,122 irreducible k-points) on 4 vCPUs (Intel Xeon), summing to 39 s.", "Together these used 52 vCPU-minutes."]}}